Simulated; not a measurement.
{"material": "ZrO2 with Dy on 6.25% of the cation sites and compensating vacancies on 1.56% of the O sites, stress-free", "wanted": "its permittivity, stiffness and piezoelectric constants", "series": ["ZrO2 with 2 X on cation sites and 1 anion vacancy, in a cell of 32 formula units, stress-free: the element X changes", "Fluorite oxides with 2 Dy on cation sites and 1 anion vacancy, in a cell of 32 formula units, stress-free: the host changes", "ZrO2 with 2n Dy on cation sites and n anion vacancies, in a cell of 32 formula units, stress-free: the number n changes"], "method": "Plane-wave PAW DFT in our DFT code, at 0 K, in a neutral periodic cell of 32 formula units, Zr30Dy2O63, with a smooth cutoff centred at 570 eV (510 in HSE06). Structures were searched with the learned potential PET-MAD, and relaxed on the forces of r²SCAN+rVV10. The cations are in one fixed quasi-random arrangement. Vacancies and guest anions are on the lowest sites that a search of each stress-free phase found. The search for the tetragonal phase leans against forms in which Hf and Zr lose their eighth bond, so such a form can lie lower. The cell's edges are relaxed and its angles held, but for the monoclinic one. The 4f shell of Dy is held in the core. Values in r²SCAN, PBEsol, LDA and HSE06 are each relaxed again in that functional, on its own lattice. Gaps are between the last filled and the first empty level on four k-points that include Γ, after a search for lower electronic states. Optical permittivities and Born charges are by perturbation theory, on k-points that our DFT code refines. The ions' harmonic response, the stiffness and the Berry phases are by finite differences on the k-point (¼, ¼, ¼), and in HSE06 on those four points.", "definitions": "Permittivities are relative and at fixed strain, stiffnesses are at fixed field, and piezoelectric constants are the proper ones. All are those of one domain, with no part from moving walls, hopping defects or a change of phase. Axes 1, 2 and 3 are x, y and z, which lie along or near each cell's a, b and c. In the polar phase a is the long axis, and c points along the polarisation as counted from the fluorite structure. The tetragonal phase has a cell like the fluorite's, and its fourfold axis is that of its largest shift, which is usually a. d33f is along c, with the plane across it clamped. A mean is a third of the trace. The effective polar frequency is that at which one vibration with all the Born charges' strength would give the ions' part of the permittivity. The shifts are means along axis 3, for a field or a strain along it, and linearity is tested only there. Coordinations are Hoppe's effective ones.", "known_errors": ["Mean errors of r²SCAN+rVV10 against measurements at room temperature, with marks that were set beforehand: monoclinic and polar fluorites' static permittivity, 17% on 4 values (mark 25%); bulk yttria-stabilised zirconia's static permittivity, 21% on 4 values (mark 20%) and 44% on 1 change with doping, which misses; doped tetragonal and cubic films' static permittivity, 41% on 6 values (mark 25%), which misses; yttria-stabilised zirconia's optical permittivity, 9% on 1 value (mark 10%).", "For HfO2 and its alloys alone, the sizes were off by these amounts: static permittivity −31 to +145% (8 values).", "For ZrO2 and its alloys alone, the sizes were off by these amounts: static permittivity −11 to +27% (6 values); optical permittivity +9% (1 value).", "Laboratories differ by up to about half on these permittivities. Stiffnesses, piezoelectric constants, strained films and uncompensated vacancies weren't checked against measurements.", "Against denser k-meshes, in one or two doped cells, the semilocal permittivities, stiffnesses and e33 moved by 0.2% at most, and the shears' e by under 2%, but the one k-point splits tetragonal HfO2's two equal principal values by up to 6%.", "In 16 polar cells VASP, along our DFT code's patterns of shifts, differed on average by 2.9% in the ions' part of ε33, 3.7% in e33 and 0.6% in C33.", "In 3 doped hafnias, the standard deviation between two or three quasi-random arrangements was 0 to 2% in the monoclinic phase's mean static permittivity, 1 to 5% in the polar one's, 18 to 39% in the tetragonal one's and 7 to 43% in e33.", "In 5 doped zirconias, the standard deviation between two or three quasi-random arrangements was 0 to 1% in the monoclinic phase's mean static permittivity, 1 to 10% in the polar one's, 2 to 7% in the tetragonal one's and 3 to 32% in e33."], "phases": {"polar orthorhombic (Pca2₁)": {"mean_static_permittivity": {"r²SCAN+rVV10": 25.3, "r²SCAN": 26.1, "PBEsol": 26.6, "LDA": 25.1, "HSE06": 25.1}, "static_permittivity_11_22_33": {"r²SCAN+rVV10": [21.2, 26.4, 28.3], "r²SCAN": [21.7, 27.5, 29.1], "PBEsol": [22.4, 28.4, 29.1], "LDA": [21.1, 26.4, 27.7], "HSE06": [21.0, 26.4, 28.0]}, "mean_optical_permittivity": {"r²SCAN+rVV10": 4.98, "r²SCAN": 4.96, "PBEsol": 5.43, "LDA": 5.41, "HSE06": 4.61}, "e33_C_per_m2": {"r²SCAN+rVV10": -1.55, "r²SCAN": -1.34, "PBEsol": -1.42, "LDA": -1.66, "HSE06": -1.24}, "e31_C_per_m2": {"r²SCAN+rVV10": -1.29, "r²SCAN": -1.54, "PBEsol": -1.17, "LDA": -0.74, "HSE06": -1.62}, "e32_C_per_m2": {"r²SCAN+rVV10": -1.82, "r²SCAN": -1.77, "PBEsol": -1.67, "LDA": -1.64, "HSE06": -1.67}, "e15_C_per_m2": {"r²SCAN+rVV10": -0.18, "r²SCAN": -0.23, "PBEsol": -0.18, "LDA": -0.08, "HSE06": -0.26}, "e24_C_per_m2": {"r²SCAN+rVV10": 0.71, "r²SCAN": 0.71, "PBEsol": 0.75, "LDA": 0.77, "HSE06": 0.62}, "d33_pm_per_V": {"r²SCAN+rVV10": -2.7, "r²SCAN": -1.8, "PBEsol": -2.5, "LDA": -3.6, "HSE06": -1.4}, "d31_pm_per_V": {"r²SCAN+rVV10": -1.4, "r²SCAN": -2.7, "PBEsol": -1.2, "LDA": 0.8, "HSE06": -3.4}, "d32_pm_per_V": {"r²SCAN+rVV10": -3.5, "r²SCAN": -3.2, "PBEsol": -3.3, "LDA": -3.4, "HSE06": -2.7}, "d15_pm_per_V": {"r²SCAN+rVV10": -2.3, "r²SCAN": -3.3, "PBEsol": -2.5, "LDA": -1.0, "HSE06": -3.7}, "d24_pm_per_V": {"r²SCAN+rVV10": 8.7, "r²SCAN": 8.9, "PBEsol": 9.9, "LDA": 9.6, "HSE06": 7.5}, "d33f_pm_per_V": {"r²SCAN+rVV10": -4.25, "r²SCAN": -3.63, "PBEsol": -4.01, "LDA": -4.52, "HSE06": -3.23}, "C11_C22_C33_GPa": {"r²SCAN+rVV10": [357, 372, 366], "r²SCAN": [337, 372, 370], "PBEsol": [346, 361, 356], "LDA": [380, 380, 368], "HSE06": [333, 386, 385]}, "C23_C13_C12_GPa": {"r²SCAN+rVV10": [124, 112, 144], "r²SCAN": [124, 104, 134], "PBEsol": [124, 113, 143], "LDA": [132, 130, 163], "HSE06": [128, 101, 132]}, "C44_C55_C66_GPa": {"r²SCAN+rVV10": [82, 77, 111], "r²SCAN": [80, 71, 106], "PBEsol": [76, 72, 106], "LDA": [80, 80, 114], "HSE06": [83, 70, 106]}, "Hill_bulk_and_shear_moduli_GPa": {"r²SCAN+rVV10": [206, 99], "r²SCAN": [200, 97], "PBEsol": [202, 94], "LDA": [220, 100], "HSE06": [202, 99]}, "gap_eV": {"r²SCAN+rVV10": 3.72, "r²SCAN": 3.79, "PBEsol": 3.33, "LDA": 3.3, "HSE06": 4.9}, "lattice_constants_A": {"r²SCAN+rVV10": [5.283, 5.077, 5.112], "r²SCAN": [5.298, 5.089, 5.126], "PBEsol": [5.268, 5.067, 5.1], "LDA": [5.223, 5.032, 5.06], "HSE06": [5.282, 5.075, 5.113]}, "what_explains_them_in_r²SCAN+rVV10": {"volume_per_cation_site_A3": 34.28, "density_g_per_cm3": 6.16, "by_element": {"Dy": {"coordination": 6.4, "bond_A": 2.273, "bader_charge_e": 2.19, "mean_born_charge_e": 4.0, "shift_against_O_pm_per_MV_per_cm": 1.28, "shift_against_O_pm_per_percent_of_strain": -1.88}, "Zr": {"coordination": 6.6, "bond_A": 2.144, "bader_charge_e": 2.69, "mean_born_charge_e": 5.34, "shift_against_O_pm_per_MV_per_cm": 0.98, "shift_against_O_pm_per_percent_of_strain": -1.13}, "O": {"coordination": 3.4, "bond_A": 2.148, "bader_charge_e": -1.35, "mean_born_charge_e": -2.67}}, "largest_shear_stress_that_the_held_shape_leaves_GPa": 0.5, "anions'_mean_polar_shift_A": 0.27, "vacancies'_and_guest_anions'_sites": [{"what": "anion vacancy", "bonded_sites": ["Dy", "Zr", "Zr"], "nearest_dopant_A": 2.0}], "effective_polar_frequency_per_cm": 297, "ions'_part_of_the_permittivity_33": {"linear": 23.4, "between fields of ±1 MV/cm": 23.5}, "with_the_ions_clamped": {"e33_C_per_m2": 0.61, "C33_GPa": 415}, "ions'_part_of_e33_C_per_m2": {"linear": -2.16, "between strains of ±0.5%": -2.17}}}, "tetragonal (P4₂/nmc)": {"mean_static_permittivity": {"r²SCAN+rVV10": 41.2, "r²SCAN": 47.1, "PBEsol": 43.5, "LDA": 35.8, "HSE06": 44.0}, "static_permittivity's_principal_values": {"r²SCAN+rVV10": [20.9, 50.9, 51.8], "r²SCAN": [20.7, 58.6, 61.9], "PBEsol": [22.7, 52.9, 55.0], "LDA": [23.6, 40.1, 43.8], "HSE06": [21.0, 54.4, 56.5]}, "mean_optical_permittivity": {"r²SCAN+rVV10": 5.05, "r²SCAN": 5.02, "PBEsol": 5.52, "LDA": 5.53, "HSE06": 4.68}, "Hill_bulk_and_shear_moduli_GPa": {"r²SCAN+rVV10": [194, 77]}, "gap_eV": {"r²SCAN+rVV10": 4.52, "r²SCAN": 4.54, "PBEsol": 3.95, "LDA": 3.9, "HSE06": 5.68}, "lattice_constants_A": {"r²SCAN+rVV10": [5.184, 5.099, 5.106], "r²SCAN": [5.209, 5.11, 5.116], "PBEsol": [5.16, 5.085, 5.093], "LDA": [5.097, 5.046, 5.056], "HSE06": [5.184, 5.093, 5.1]}, "share_of_Hf_and_Zr_with_eight_bonds_of_those_that_vacancies_allow": {"r²SCAN+rVV10": 0.99, "r²SCAN": 0.99, "PBEsol": 0.99, "LDA": 0.99, "HSE06": 0.99}, "what_explains_them_in_r²SCAN+rVV10": {"volume_per_cation_site_A3": 33.73, "density_g_per_cm3": 6.26, "by_element": {"Dy": {"coordination": 7.7, "bond_A": 2.325, "bader_charge_e": 2.22, "mean_born_charge_e": 4.03, "shift_against_O_pm_per_MV_per_cm": 1.52}, "Zr": {"coordination": 6.8, "bond_A": 2.158, "bader_charge_e": 2.7, "mean_born_charge_e": 5.43, "shift_against_O_pm_per_MV_per_cm": 1.82}, "O": {"coordination": 3.4, "bond_A": 2.167, "bader_charge_e": -1.35, "mean_born_charge_e": -2.71}}, "largest_shear_stress_that_the_held_shape_leaves_GPa": 0.4, "anions'_mean_tetragonal_shift_along_a_b_c_A": [0.22, 0.0, 0.05], "vacancies'_and_guest_anions'_sites": [{"what": "anion vacancy", "bonded_sites": ["Zr", "Zr", "Zr", "Zr"], "nearest_dopant_A": 4.0}], "effective_polar_frequency_per_cm": 226, "ions'_part_of_the_permittivity_33": {"linear": 45.9, "between fields of ±1 MV/cm": 46.0}}}, "monoclinic (P2₁/c)": {"mean_static_permittivity": {"r²SCAN+rVV10": 19.3, "r²SCAN": 19.8, "PBEsol": 20.2, "LDA": 19.0, "HSE06": 19.0}, "static_permittivity's_principal_values": {"r²SCAN+rVV10": [16.3, 20.1, 21.7], "r²SCAN": [16.8, 20.4, 22.1], "PBEsol": [17.1, 20.8, 22.7], "LDA": [16.0, 19.6, 21.4], "HSE06": [16.5, 19.5, 21.1]}, "mean_optical_permittivity": {"r²SCAN+rVV10": 4.79, "r²SCAN": 4.76, "PBEsol": 5.2, "LDA": 5.19, "HSE06": 4.44}, "Hill_bulk_and_shear_moduli_GPa": {"r²SCAN+rVV10": [179, 87]}, "gap_eV": {"r²SCAN+rVV10": 4.04, "r²SCAN": 4.09, "PBEsol": 3.61, "LDA": 3.56, "HSE06": 5.24}, "lattice_constants_A": {"r²SCAN+rVV10": [5.326, 5.168, 5.232], "r²SCAN": [5.356, 5.188, 5.231], "PBEsol": [5.322, 5.164, 5.215], "LDA": [5.27, 5.122, 5.184], "HSE06": [5.345, 5.183, 5.207]}, "what_explains_them_in_r²SCAN+rVV10": {"angles_deg": [90.0, 90.0, 99.1], "volume_per_cation_site_A3": 35.54, "density_g_per_cm3": 5.941, "by_element": {"Dy": {"coordination": 6.8, "bond_A": 2.28, "bader_charge_e": 2.2, "mean_born_charge_e": 3.94, "shift_against_O_pm_per_MV_per_cm": 0.54}, "Zr": {"coordination": 6.6, "bond_A": 2.139, "bader_charge_e": 2.68, "mean_born_charge_e": 5.27, "shift_against_O_pm_per_MV_per_cm": 0.57}, "O": {"coordination": 3.4, "bond_A": 2.145, "bader_charge_e": -1.35, "mean_born_charge_e": -2.63}}, "largest_shear_stress_that_the_held_shape_leaves_GPa": 0.4, "vacancies'_and_guest_anions'_sites": [{"what": "anion vacancy", "bonded_sites": ["Zr", "Zr", "Zr"], "nearest_dopant_A": 3.6}], "effective_polar_frequency_per_cm": 345, "ions'_part_of_the_permittivity_33": {"linear": 15.2, "between fields of ±1 MV/cm": 15.2}}}}, "changes": {"from": "ZrO2, stress-free", "the polar phase's mean static permittivity": {"r²SCAN+rVV10": 0.3, "r²SCAN": 0.3, "PBEsol": 0.2, "LDA": 0.6, "HSE06": 0.3, "methods_agree_on_the_sign": "too close to tell"}, "the polar phase's e33, in C/m²": {"r²SCAN+rVV10": 0.11, "r²SCAN": 0.14, "PBEsol": 0.14, "LDA": 0.12, "HSE06": 0.17, "methods_agree_on_the_sign": "yes"}, "the polar phase's d33 with its plane clamped, in pm/V": {"r²SCAN+rVV10": 0.18, "r²SCAN": 0.27, "PBEsol": 0.28, "LDA": 0.24, "HSE06": 0.33, "methods_agree_on_the_sign": "yes"}, "the tetragonal phase's mean static permittivity": {"r²SCAN+rVV10": -7.5, "r²SCAN": -9.7, "PBEsol": -8.0, "LDA": -4.4, "HSE06": -8.3, "methods_agree_on_the_sign": "yes"}, "the monoclinic phase's mean static permittivity": {"r²SCAN+rVV10": -0.5, "r²SCAN": -0.3, "PBEsol": -0.4, "LDA": -0.5, "HSE06": -0.2, "methods_agree_on_the_sign": "too close to tell"}}, "r²SCAN+rVV10_structure_of_the_polar_phase": {"cell_A": [[10.566, 0.0, 0.0], [0.0, 10.154, 0.0], [0.0, 0.0, 10.225]], "fractional_positions": {"Dy": "0.9883 0.9953 0.9971; 0.7645 0.4876 0.7421", "Zr": "0.9851 0.9911 0.5017; 0.0172 0.7556 0.7495; 0.0180 0.7580 0.2496; 0.9847 0.4912 0.9998; 0.9858 0.4911 0.4972; 0.0148 0.2583 0.7506; 0.0164 0.2603 0.2503; 0.7645 0.9875 0.7467; 0.7674 0.9948 0.2544; 0.7408 0.7680 0.0176; 0.7363 0.7595 0.4976; 0.7658 0.4915 0.2503; 0.7350 0.2579 0.0015; 0.7349 0.2548 0.4974; 0.4847 0.9922 0.9972; 0.4838 0.9943 0.4967; 0.4976 0.7627 0.7408; 0.5136 0.7582 0.2485; 0.4864 0.4900 0.0041; 0.4877 0.4879 0.5041; 0.5151 0.2552 0.7514; 0.5152 0.2586 0.2500; 0.2597 0.9931 0.7502; 0.2654 0.9923 0.2481; 0.2356 0.7565 0.9997; 0.2334 0.7580 0.4981; 0.2672 0.4884 0.7510; 0.2674 0.4916 0.2528; 0.2334 0.2615 0.0043; 0.2343 0.2572 0.5001", "O": "0.8565 0.8482 0.8720; 0.8842 0.8522 0.6246; 0.8675 0.8569 0.3769; 0.8793 0.8524 0.1326; 0.9317 0.5955 0.8245; 0.8247 0.5935 0.5554; 0.9361 0.5885 0.3131; 0.8127 0.5891 0.0628; 0.8717 0.3456 0.8775; 0.8859 0.3529 0.6208; 0.8648 0.3568 0.3739; 0.8846 0.3606 0.1265; 0.9293 0.0871 0.8009; 0.8122 0.0837 0.5639; 0.9339 0.0925 0.3227; 0.8116 0.0962 0.0800; 0.6140 0.8600 0.8738; 0.6293 0.8892 0.6240; 0.6140 0.8913 0.3748; 0.6333 0.9002 0.1265; 0.5860 0.6432 0.5987; 0.6837 0.6611 0.3198; 0.5727 0.6578 0.0713; 0.6131 0.3895 0.8767; 0.6291 0.3796 0.6188; 0.6166 0.3951 0.3732; 0.6345 0.3924 0.1259; 0.6778 0.1475 0.8280; 0.5670 0.1527 0.5737; 0.6796 0.1589 0.3225; 0.5623 0.1602 0.0707; 0.3611 0.8578 0.8714; 0.3800 0.8594 0.6190; 0.3640 0.8563 0.3709; 0.3885 0.8571 0.1205; 0.4463 0.5921 0.8275; 0.3286 0.5983 0.5795; 0.4354 0.5937 0.3288; 0.3218 0.5931 0.0764; 0.3662 0.3566 0.8756; 0.3847 0.3558 0.6259; 0.3677 0.3576 0.3774; 0.3834 0.3565 0.1272; 0.4325 0.0858 0.8180; 0.3160 0.0920 0.5715; 0.4329 0.0917 0.3208; 0.3178 0.0894 0.0683; 0.1194 0.8846 0.8678; 0.1339 0.8933 0.6212; 0.1153 0.8936 0.3743; 0.1412 0.8872 0.1274; 0.1875 0.6534 0.8217; 0.0725 0.6558 0.5718; 0.1835 0.6571 0.3237; 0.0663 0.6607 0.0688; 0.1176 0.3938 0.8757; 0.1367 0.3937 0.6259; 0.1177 0.3932 0.3751; 0.1361 0.4022 0.1266; 0.1787 0.1559 0.8273; 0.0674 0.1596 0.5694; 0.1849 0.1593 0.3215; 0.0720 0.1720 0.0779"}}, "run_times": ["one phase's search with PET-MAD, and its r²SCAN+rVV10 relaxations in our DFT code, 6 runs (95 atoms): 530 to 1,649 s each on 8 vCPUs (AMD EPYC).", "r²SCAN+rVV10 relaxations and responses to fields and strains, for 3 phases, in our DFT code (95 atoms): 2,684 s on 16 vCPUs (AMD EPYC).", "the phases relaxed again in r²SCAN, in our DFT code, with steps from PET-MAD (95 atoms): 152 s on 8 vCPUs (AMD EPYC).", "r²SCAN relaxations and responses to fields and strains, for 3 phases, in our DFT code (95 atoms): 1,405 s on 16 vCPUs (AMD EPYC).", "the phases relaxed again in PBEsol, in our DFT code, with steps from PET-MAD (95 atoms): 127 s on 8 vCPUs (AMD EPYC).", "PBEsol relaxations and responses to fields and strains, for 3 phases, in our DFT code (95 atoms): 1,245 s on 16 vCPUs (AMD EPYC).", "the phases relaxed again in LDA, in our DFT code, with steps from PET-MAD (95 atoms): 162 s on 8 vCPUs (AMD EPYC).", "LDA relaxations and responses to fields and strains, for 3 phases, in our DFT code (95 atoms): 1,165 s on 16 vCPUs (AMD EPYC).", "HSE06 relaxations and responses to fields and strains, for 3 phases, in our DFT code (95 atoms): 355 s on one H200."]}